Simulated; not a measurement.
{"formula": "Sm2CoScO6", "space_group": "P2_1/c", "property": "point defect", "of": {"defect": "Co on Sc's site"}, "method": {"name": "HSE06 supercell at one k-point, with the atoms held where r²SCAN left them after a search in PBEsol, and corrected for its size", "program": "VASP 6.6.1, with our DFT code for the band gap and the permittivities, and pydefect 0.10.1 for the correction"}, "notes": ["Charges from +2 to −2 were calculated, in a supercell of 80 atoms whose images lie 10.8 Å apart. There, at one mean-value k-point, away from Γ, VASP relaxed 25 defect structures with PBEsol, and then, with r²SCAN, the best at each charge that the defect held. A relaxation stops, often at its first step in the second functional, once it is predicted to gain under 4 meV more in the first or 8 meV in the second, and that gain is counted. One that runs out of steps may have up to 50 meV left. The size correction (after Kumagai and Oba) uses a static permittivity of 17.7 to 19.8 by axis.", "VASP then ran HSE06 on four of the defect's structures and on the perfect cell, with the atoms held. Those are the states that were stable in r²SCAN or might become so, with any other spin that lay lowest in PBEsol but that neither of the two could hold, and the hybrid hasn't tested any other charge. The valence-band top is the perfect cell's highest level, moved by r²SCAN's step from its k-point to the true top, and the gap of 4.3 eV is HSE06's by our DFT code. The 4f electrons of Sm are held in the core, so any band edge, level or trapping that they would bring is left out.", "The remaining notes are on the crystal's structure and ground state.", "Sm is calculated as trivalent, with its 4f electrons held in the core, so their moment and levels are left out. Its PAW file is pslibrary's, regenerated with an added f projector that was set by agreement with VASP.", "Sm's empty 4f level may really lie below the conduction band, and narrow the gap.", "The gap in r²SCAN is usually too narrow, unless a real 4f level lies inside it."], "caution": "Some of these results are doubtful; see the notes after them.", "values": {"stable_charges": null, "transition_levels": null}, "structure": {"cell": {"a": 5.378, "b": 5.567, "c": 9.348, "beta": 124.58}, "sites": [["Sm", "4e", 0.2346, 0.0569, 0.7495], ["Co", "2a", 0, 0, 0], ["Sc", "2d", 0.5, 0, 0.5], ["O", "4e", 0.143, 0.2135, 0.4504], ["O", "4e", 0.2396, 0.6965, 0.4523], ["O", "4e", 0.3322, 0.0264, 0.2398]], "relaxed_in": "r²SCAN", "starting_structure": "a calculated one from the Alexandria database"}, "ground_state": {"method": "r²SCAN", "program": "our DFT code", "energy_above_hull_meV_per_atom": 9, "magnetic_order_without_4f_moments": "none"}, "notes_on_the_results": {"notes": ["Its levels in HSE06 aren't settled, since not every run finished soundly.", "Counting from the valence-band top, the study from r²SCAN's energies, in the same gap, has (+1/0) at 0.53 eV; (0/−1) at 2.04 eV; (−1/−2) at 3.60 eV. That study's energy at a charge of +1 isn't plain r²SCAN's, whose self-interaction tends to spread a carrier. The trapped hole's energy is taken from its orbital, as calculated in the same structure without that carrier. Not all of that study's levels are settled.", "These further numbers aren't settled. By HSE06's own states, at 0 and −2, (0/−2) lies 1.69 eV below the conduction-band bottom.", "An electron that might trap itself beside it wasn't sought. The host's Co may turn high-spin beside a defect, which wasn't sought, so lower states may have been missed."], "on_the_method": {"known_error": "This sort of defect wasn't checked systematically, but donors' levels deeper than 0.1 eV were 0.3 eV from measured ones on average, and anion vacancies' 0.5 eV."}}, "run_times": {"this_property": ["Our DFT code, r²SCAN single point (20 atoms, 36 k-points): 12 s on 4 vCPUs (Intel Xeon).", "Our DFT code, HSE06 single point with band energies (20 atoms, 54 k-points, bands at 3 k-points): 1.9 min on 16 vCPUs (AMD EPYC).", "Our DFT code, r²SCAN single point with band energies (20 atoms, 90 k-points, bands at 4 k-points): 24 s on 4 vCPUs (Intel Xeon).", "Our DFT code, r²SCAN DFPT Γ-point phonons, permittivity and Born charges with their ground state (20 atoms, 72 k-points, 288-point k-mesh for the field's response in a reduced basis): 17 min on 16 vCPUs (Intel Xeon).", "pydefect, finite-size charge corrections, 32 runs: 1 to 4 s each on 4 vCPUs, summing to 75 s.", "Its runs, timed or not, include those on the perfect crystal, and the semilocal search for the defect's structures."]}}